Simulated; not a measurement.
{"formula": "MnIr", "space_group": "P4/mmm", "property": "dilute substitutional solute", "of": {"solute": "Cu"}, "method": {"name": "r²SCAN supercell, relaxed in a fixed cell and corrected for its strain", "program": "dft", "known_error": "In pure non-magnetic metals, plain r²SCAN missed 22 measured heats of solution by 0.13 eV on average and up to 0.5, 32 changes of volume by 0.6 Å³ and up to 3.8, with transition metals' the worst, and 18 bindings with a vacancy by 0.07 eV and up to 0.2, and all three heats at saturation were 0.3 to 0.7 eV too high; no compound was checked; no magnet was checked in this functional."}, "notes": ["One atom of Cu took the place of one of Ir or Mn in an antiferromagnetic supercell of 64 atoms that repeats every 10.6 Å, and the atoms were relaxed in the fixed cell. Each of two unlike sites was calculated.", "No site between the atoms was calculated. Each relaxation kept its starting symmetry, so a lower form with less would have been missed. Zero-point motion and the entropy of vibrations are left out.", "The values leave out spin–orbit coupling.", "The remaining notes are on the crystal's structure and ground state.", "r²SCAN can give a metal moments that are too large, or that the real one lacks, and can choose the wrong order.", "r²SCAN's large moments on Mn made several metals' volumes over 5% too large in our tests."], "values": {"replaces": "Ir", "heat_of_solution_from_its_element_eV": 0.02, "chemical_potential_of_the_replaced_atom_for_that_heat_from_its_element_eV": -0.66, "heat_of_solution_at_saturation_eV": 0.02, "change_of_volume_Å3_per_solute_atom": -0.2}, "structure": {"cell": {"a": 2.739, "c": 3.613}, "sites": [["Mn", "1a", 0, 0, 0], ["Ir", "1d", 0.5, 0.5, 0.5]], "relaxed_in": "r²SCAN", "starting_structure": "a measured one from the Crystallography Open Database"}, "ground_state": {"method": "r²SCAN", "program": "dft", "energy_above_hull_meV_per_atom": 0, "magnetic_order": "antiferromagnetic"}, "notes_on_the_results": {"notes": ["Its heat of solution on Ir is 0.02 eV, counted from fcc Cu (space group Fm-3m). That is for the growth of the host that favours the solute most, with a chemical potential, counted from the element at 0 K, of −0.66 eV for Ir, in equilibrium with solid Mn₂Ir from Alexandria. It would be 0.54 eV on Mn, in the growth that favours each. None of the compounds of Cu that were calculated would form first in that growth, so the heat at saturation is the same. With little or no cost even then, it may dissolve far beyond the dilute limit, or form a compound that isn't listed.", "Relaxing moves the nearest atoms: 8 Mn by 0.01 Å outwards on average; 4 Ir by 0.01 Å inwards on average. By the cell's stress and the host's bulk modulus, each atom of Cu would hardly change the crystal's volume, by −0.2 Å³. The Cu has next to no moment."]}, "run_times": {"this_property": ["Choice of a supercell: 3 s on 16 vCPUs (Intel Xeon).", "r²SCAN single point, 3 runs (4 atoms, 3,072 k-points, spin-polarised): 15 to 18 s each on 4 vCPUs (AMD EPYC), summing to 50 s.", "r²SCAN single point, 6 runs (64 atoms, spin-polarised): from 41 s (16 k-points) to 6.3 min (192 k-points) on 16 vCPUs (AMD EPYC), summing to 13 min.", "r²SCAN relaxation in a fixed cell, 4 runs (64 atoms, 16 k-points, spin-polarised): from 32 s (3 steps) to 78 s (4 steps) on 16 vCPUs (AMD EPYC), summing to 3.7 min.", "Together these used 4.6 vCPU-hours.", "Its runs, timed or not, include those on the perfect crystal, but not any shared ones behind its elements' energies and its competing phases."]}}